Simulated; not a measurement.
{"formula": "Co2(PO4)F", "space_group": "C2/c", "property": "band gap", "method": {"name": "HSE06, without phonons or spin–orbit coupling", "program": "dft", "known_error": "In our tests on 44 magnetic insulators of 3d metals, HSE06 missed the measured gap, mostly an edge of absorption, by 0.7 eV on average, and was usually too wide."}, "notes": ["Excitations within a partly filled d shell can absorb light far below this gap.", "Coordinates of k are in the reciprocal axes of the conventional cell.", "The remaining notes are on the crystal's structure and ground state.", "r²SCAN+U can choose the wrong magnetic order, or give one to a crystal that really has none."], "values": {"band_gap_eV": 4.89, "gap_type": "direct", "valence_top_at": "Γ", "conduction_bottom_at": "Γ", "least_direct_gap_eV": 4.89, "sizes_of_the_largest_moments_within_atomic_spheres_μB": {"Co": 2.64}}, "structure": {"cell": {"a": 13.042, "b": 6.408, "c": 9.776, "beta": 119.23}, "sites": [["Co", "8f", 0.0577, 0.2204, 0.0039], ["Co", "8f", 0.1547, 0.3987, 0.356], ["P", "8f", 0.1759, 0.0979, 0.8085], ["O", "8f", 0.0802, 0.0406, 0.6414], ["O", "8f", 0.1321, 0.2857, 0.8649], ["O", "8f", 0.1952, 0.0847, 0.421], ["O", "8f", 0.2109, 0.3449, 0.1941], ["F", "8f", 0.0094, 0.3937, 0.3874]], "relaxed_in": "r²SCAN+U (U = 2.3 eV on Co)", "starting_structure": "a calculated one from the Materials Project"}, "ground_state": {"method": "r²SCAN+U", "program": "dft", "energy_above_hull_meV_per_atom": 0, "band_gap_eV": 3.72, "magnetic_order": "antiferromagnetic"}, "notes_on_the_results": {"notes": ["The conduction bands are as low at a point near k = (0.54, 0.26, −0.16), to within 0.01 eV."]}, "run_times": {"this_property": ["HSE06 single point with band energies (32 atoms, 18 k-points, bands at 6 k-points, spin-polarised): 2.2 min on 16 vCPUs (AMD EPYC)."]}}